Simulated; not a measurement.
{"formula": "V4GaGe", "space_group": "P4/mmm", "property": "magnetic ground state among collinear orders", "method": {"name": "r²SCAN", "program": "dft", "known_error": "On metals of V to Ni other than oxides and halides in our tests, it told rightly whether a magnet has a net moment or is an antiferromagnet in 82 of 96, made strong magnets' net moments 14% too large on average, and gave moments to 13 of 22 that have no magnetic order. Its competing phases and elements may have used any of our builds. Put on one zero, their energies agreed within 0.13 meV per atom in nine of ten, but about one magnetic run in fifty ended in another state."}, "notes": ["The moments are spins alone, and a site's is that within a sphere whose radius is about 0.4 of its atom's shortest bond.", "A label such as V1 counts that element's sites, in the structure's order.", "Plain r²SCAN's moments in the antiferromagnetic metals that we tested were about right where the measured ones are large, but 1 to 2 μB too high where those are about 2 μB or less. Plain r²SCAN also gives moments, small or large, to many metals that have no magnetic order."], "caution": "Some of these results are doubtful; see the notes after them.", "structure": {"cell": {"a": 3.176, "c": 8.242}, "sites": [["V", "2g", 0, 0, 0.3324], ["V", "2h", 0.5, 0.5, 0.1771], ["Ga", "1a", 0, 0, 0], ["Ge", "1d", 0.5, 0.5, 0.5]], "relaxed_in": "r²SCAN", "starting_structure": "a calculated one from the Alexandria database"}, "values": {"magnetic_order": "antiferromagnetic", "kind_of_order_is_decided_in_this_method": true, "net_moment_μB_per_formula_unit": 0.0, "site_moments_μB": {"V1": [0.95, -0.95], "V2": [1.17, -1.17]}, "list_of_orders": [{"order": "the ground state's order (spins opposed in all of the V1–V2 pairs at 2.55 Å, all of the V1–V1 pairs at 2.79 Å and all of the V2–V2 pairs at 2.91 Å)", "energy_meV_per_magnetic_atom": -12.5}, {"order": "spins opposed in all of the V1–V2 pairs at 2.55 Å, all of the V1–V1 pairs at 2.79 Å and none of the V2–V2 pairs at 2.91 Å (0.4 μB on V)", "energy_meV_per_magnetic_atom": -0.6}, {"order": "spins opposed in all of the V1–V2 pairs at 2.55 Å, none of the V1–V1 pairs at 2.79 Å and none of the V2–V2 pairs at 2.91 Å (0.2 μB on V)", "energy_meV_per_magnetic_atom": 0}]}, "ground_state": {"method": "r²SCAN", "program": "dft", "energy_above_hull_meV_per_atom": 54}, "notes_on_the_results": {"notes": ["By their coarse meshes of k-points, the list's energies can be several meV off.", "Spins are opposed in all of the V1–V2 pairs at 2.58 Å and in all of the V1–V1 pairs at 2.76 Å. The spins form alternating (001) layers, 1.3 to 2.9 Å apart.", "This is the lowest state found from 26 collinear starts. The list's distances and energies, per V, are from rougher runs with fewer k-points, on the structure relaxed from parallel spins. With the two compared states relaxed and with the full k-points, this state lies 16.8 meV per V below the state that parallel spins led to. Some spins of a parallel start turned over by themselves, so there is no relaxed parallel state to compare with. The list leaves out further states, from 0.0 up."]}}